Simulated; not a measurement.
{"formula": "Ba2SrBN3", "space_group": "P4/mmm", "property": "dielectric response", "method": {"name": "r²SCAN perturbation theory, at 0 K", "program": "dft", "known_error": "In our tests against measurements, in r²SCAN, electronic permittivities of main-group and closed-shell compounds were typically 4% too high (65 crystals)."}, "notes": ["In our tests on crystals that have gaps under 1.5 eV and no Pb or Bi, the electronic permittivity was up to 40% off.", "The indices and the reflectance, at normal incidence, hold well below the gap and above the vibrations, and the polarisability is by Clausius and Mossotti's relation. A single permittivity is a mean over directions, and the single index and the reflectance follow from the mean electronic permittivity. The principal indices are listed lowest first, and the birefringence is their spread.", "Tensors have x along a and y in the plane of a and b, and a Born tensor is that of the atom at its site's listed position, with a row for each direction of the field. An element's sites are numbered in the structure's order.", "The listed frequencies are harmonic, at Γ and transverse, with each degenerate set given once, and a negative one is imaginary. Stability away from Γ wasn't calculated.", "The remaining notes are on the crystal's structure and ground state.", "The gap in r²SCAN is typically 20 to 30% too narrow, by our tests."], "caution": "Some of these results are doubtful; see the notes after them.", "values": {"static_permittivity": null, "electronic_permittivity": 5.37, "ionic_permittivity": null, "refractive_index": 2.32, "principal_refractive_indices": [2.122, 2.122, 2.667], "birefringence": 0.545, "reflectance_below_the_gap": 0.158, "electronic_polarisability_Å3_per_formula_unit": 19.7, "static_permittivity_tensor": null, "electronic_permittivity_tensor": [[4.5, 0, 0], [0, 4.5, 0], [0, 0, 7.11]], "born_charges_e": [{"site": "Ba", "mean": 2.62, "tensor": [[2.37, 0, 0], [0, 2.37, 0], [0, 0, 3.12]]}, {"site": "Sr", "mean": 2.47, "tensor": [[2.5, 0, 0], [0, 2.5, 0], [0, 0, 2.42]]}, {"site": "B", "mean": 0.93, "tensor": [[-0.41, 0, 0], [0, -0.41, 0], [0, 0, 3.6]]}, {"site": "N1", "mean": -3.72, "tensor": [[-2.94, 0, 0], [0, -2.94, 0], [0, 0, -5.29]]}, {"site": "N2", "mean": -2.46, "tensor": [[-1.95, 0, 0], [0, -1.95, 0], [0, 0, -3.48]]}], "infrared_active_frequencies_cm-1": [-118, 70, 98, 156, 199, 440, 603, 1674], "permittivity_that_each_adds": null, "other_optical_frequencies_cm-1": [49, 169, 197, 1010], "highest_polar_longitudinal_frequency_cm-1": 1711}, "structure": {"cell": {"a": 4.027, "c": 8.561}, "sites": [["Ba", "2g", 0, 0, 0.2906], ["Sr", "1c", 0.5, 0.5, 0], ["B", "1d", 0.5, 0.5, 0.5], ["N", "1a", 0, 0, 0], ["N", "2h", 0.5, 0.5, 0.342]], "relaxed_in": "r²SCAN", "starting_structure": "a calculated one, made by putting other elements into a structure from the Materials Project or the Crystallography Open Database and relaxing it with the learned potential PET-OMat"}, "ground_state": {"method": "r²SCAN", "program": "dft", "energy_above_hull_meV_per_atom": 11, "magnetic_order": "none"}, "notes_on_the_results": {"notes": ["The least direct gap is only 1.26 eV in r²SCAN, whose gaps are usually too narrow, so the electronic permittivity and the figures that grow with it may be too large. In our tests r²SCAN's ε∞ was 7% above measurement in GaAs, but 29% in Cu₂O, whose band edge has d states.", "The static permittivity is too unsure to count as a result. A vibration at Γ is imaginary, at 118i cm⁻¹, so in r²SCAN the crystal would distort, unless zero-point motion or heat holds it. The ions' response holds only at a minimum. Moving the atoms along the vibration at 118i cm⁻¹ would lower the space group to Amm2 or Pmm2, or further, depending on how its components are combined. From the electrons and the real vibrations alone, the static permittivity would be 9.58 in the plane of a and b and 37.5 along c, with a mean of 18.9. That leaves out a polar vibration that came out imaginary or at zero, so a real crystal's value may be far higher for a field along that vibration's dipole.", "The lowest optical vibration's kinetic energy is 92% N, and the highest one's 72% B and 28% N.", "By site, the lowest vibration's kinetic energy is 92% N1.", "The structure's symmetry forbids piezoelectricity."]}, "run_times": {"this_property": ["r²SCAN DFPT Γ-point phonons, permittivity and Born charges with their ground state (7 atoms, 192 k-points, further k-points of its own for the field's response): 16 s on 16 vCPUs (AMD EPYC)."]}}